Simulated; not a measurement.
{"formula": "YRuGe", "space_group": "Pnma", "property": "Mössbauer parameters", "of": {"nucleus": "99Ru"}, "method": {"name": "r²SCAN", "program": "dft", "known_error": "In our tests its isomer shifts missed 11 measured ones by 0.06 mm/s on average, of a range of 1.9."}, "notes": ["The parameters are for atoms at rest. Velocities are for the γ ray of 89.4 keV. The coupling is eQVzz, for the excited level's tabulated quadrupole moment Q of +231 mb (Stone, IAEA, INDC(NDS)-0833, 2021).", "The isomer shift is against Ru metal, from the density at the nucleus by a straight line that is fitted to the measured shifts of 11 sites. Four of those are complex ions, which we calculated in salts of our own choice. We haven't compared this nucleus's calculated couplings with measured ones."], "caution": "The crystal's structure or ground state is in some doubt; see the notes after the results.", "values": {"sites": {"Ru": {"isomer_shift_mm_per_s": -0.37, "quadrupole_coupling_mm_per_s": 0.46, "Vzz_1e21_V_per_m2": 5.91, "asymmetry": 0.2, "Vzz_axis": "at 14° to its shortest bond (to Ge)"}}}, "structure": {"cell": {"a": 7.042, "b": 4.408, "c": 7.205}, "sites": [["Y", "4c", 0.0143, 0.25, 0.1917], ["Ru", "4c", 0.3462, 0.25, 0.9357], ["Ge", "4c", 0.2009, 0.25, 0.606]], "relaxed_in": "r²SCAN", "starting_structure": "a calculated one from the Open Quantum Materials Database"}, "ground_state": {"method": "r²SCAN", "program": "dft", "energy_above_hull_meV_per_atom": 47, "magnetic_order": "none"}, "notes_on_the_results": {"notes": ["By Löwdin's projections, Ru's d orbitals hold 7.52 electrons, and dxy + dx²−y² − (dxz + dyz)/2 − dz² is +0.08, with z along the axis of Vzz. These counts move charge from anions to cations, so they compare only between sites with like neighbours, and to about 0.03 electron. A positive imbalance makes Vzz more positive, but uneven p orbitals, which aren't counted, often outweigh it.", "The remaining notes are on the crystal's structure and ground state.", "The crystal lies 47 meV per atom above another structure of this formula, one from OQMD in space group I4/mmm."]}, "run_times": {"this_property": ["r²SCAN single point with electric field gradients, 2 runs (12 atoms): 13 s (400 k-points) and 16 s (882 k-points) on 16 vCPUs.", "r²SCAN single point (12 atoms, 400 k-points): 21 s on 16 vCPUs (Intel Xeon).", "Together these used 13 vCPU-minutes."]}}